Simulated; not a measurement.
{"formula": "SrNi", "space_group": "R-3m", "property": "plasma frequency and Fermi velocity", "method": {"name": "r²SCAN+rVV10", "program": "The DFT code and BoltzTraP2 26.3.1", "known_error": "In our tests on 28 metals, its plasma frequencies missed the measured ones by 13% in the median and were mostly too high, most of all in the magnets Fe and FeSn, at 1.7 and 2.6 times the measured."}, "notes": ["BoltzTraP2 interpolated the bands from 6000 irreducible k-points. The sums over the Fermi surface are at 300 K, without spin–orbit coupling. The plasma frequency is Drude's, unscreened. All electrons are taken to have one mean free path λ, which isn't calculated. Correlations that make electrons heavier are left out.", "These are the figures of the magnetic order that is given, and can change much with that order."], "caution": "The crystal's structure or ground state is in some doubt; see the notes after the results.", "structure": {"cell": {"a": 4.052, "c": 23.732}, "sites": [["Sr", "6c", 0, 0, 0.0844], ["Ni", "6c", 0, 0, 0.3332]], "relaxed_in": "r²SCAN+rVV10", "starting_structure": "a calculated one from the Alexandria database"}, "values": {"plasma_frequency_eV": 2.76, "rms_fermi_velocity_1e5_m_per_s": 4.46, "resistivity_times_mean_free_path_1e-16_ohm_m2": 31.3, "lowest_plasma_frequency_eV": 2.47, "highest_plasma_frequency_eV": 2.9, "resistivity_times_mean_free_path_along_best_axis_1e-16_ohm_m2": 26.7, "resistivity_times_mean_free_path_along_worst_axis_1e-16_ohm_m2": 47.9}, "ground_state": {"method": "r²SCAN+rVV10", "program": "dft", "energy_above_hull_meV_per_atom": 8, "magnetic_order": "antiferromagnetic", "kind_of_order_is_decided_in_this_method": false}, "notes_on_the_results": {"notes": ["The plasma frequency is 2.90 eV in the ab plane and 2.47 along c, with a root mean square of 2.76. On their own k-mesh, these sums have 0.41 states per eV and atom at the Fermi level.", "The resistivity times λ is 26.7 × 10⁻¹⁶ Ω m² in the ab plane and 47.9 along c, with a harmonic mean of 31.3.", "The remaining notes are on the crystal's structure and ground state.", "The magnetic order is undecided, since the lowest states are too close to rank with confidence. DFT often gives a metal weak moments that the real one lacks, so this one's may not be real."]}, "run_times": {"this_property": ["r²SCAN+rVV10 single point with band energies, 21 runs (8 atoms, 1,024 k-points, spin-polarised): from 32 s (bands at 111 k-points) to 2.0 min (bands at 667 k-points) on 16 vCPUs (Intel Xeon), summing to 18 min.", "BoltzTraP2, band interpolation and Boltzmann transport, 5 runs (8 atoms, 14 bands): from 3 s (40 irreducible k-points) to 25 s (1,938 irreducible k-points) on 4 vCPUs (AMD EPYC), summing to 45 s.", "BoltzTraP2, band interpolation and Boltzmann transport (8 atoms, 14 bands, 6,000 irreducible k-points): 2.2 min on 32 vCPUs (Intel Xeon).", "Together these used 6.1 vCPU-hours."]}}